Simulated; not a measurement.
{"formula": "KCuCdS2", "space_group": "P2/c", "property": "refractive index and optical absorption", "method": {"name": "r²SCAN+rVV10 by independent particles, moved to HSE06's gap, without excitons, local fields, phonons or spin–orbit coupling", "program": "dft", "known_error": "In our tests on 54 crystals with direct gaps over 1.2 eV, it missed the refractive index measured below the gap by 3% on average, while Abbe numbers were about a quarter too high, and absorption near the edge was often only half the measured."}, "notes": ["The onsets share the error of HSE06's gap. In our tests on 80 compounds of Cu or Ag, HSE06 missed the measured gap by 0.35 eV on average, and was usually too narrow.", "The remaining notes are on the crystal's structure and ground state.", "r²SCAN+rVV10 puts Cu's and Ag's filled d levels too high, so such a compound's gap is typically 0.6 to 1.1 eV too narrow, and can close."], "structure": {"cell": {"a": 7.078, "b": 5.045, "c": 6.978, "beta": 104.6}, "sites": [["K", "2e", 0, 0.2771, 0.25], ["Cu", "2b", 0.5, 0.5, 0], ["Cd", "2f", 0.5, 0.9886, 0.25], ["S", "4g", 0.2681, 0.2202, 0.9455]], "relaxed_in": "r²SCAN+rVV10", "starting_structure": "a calculated one from the Alexandria database"}, "values": {"refractive_index_at_long_wavelengths": 2.16, "electronic_permittivity": 4.66, "refractive_index_at_589_nm": 2.26, "refractive_index_at_589_nm_by_polarisation": {"perpendicular to the bc plane": 2.23, "along b": 2.24, "along c": 2.3}, "birefringence_at_long_wavelengths": 0.05, "birefringence_at_589_nm": 0.069, "abbe_number": 16, "onset_of_direct_absorption_at_1_per_μm_eV": 3.97, "onset_above_band_gap_eV": 0.77, "onset_of_direct_absorption_at_10_per_μm_eV": 4.24, "direct_absorption_at_589_nm_per_μm": 0, "efficiency_of_an_ideal_solar_cell_0.5_μm_thick_by_direct_absorption_percent": 0.1}, "ground_state": {"method": "r²SCAN+rVV10", "program": "dft", "energy_above_hull_meV_per_atom": 16, "magnetic_order": "none"}, "notes_on_the_results": {"notes": ["Every transition is moved up by 0.87 eV, which makes the least direct gap 3.52 eV, as in HSE06. The band gap in HSE06 is 3.20 eV, and without phonons nothing is absorbed between the two.", "The transition across r²SCAN+rVV10's least direct gap, at Γ, is forbidden or nearly so: its Kane energy 2|p|²/m is under 0.01 eV. The first transition at that point whose mean Kane energy is 1 eV or more lies 0.76 eV higher.", "Direct absorption that is under 1 per μm, but can still matter in a thick piece, begins at the least direct gap of 3.52 eV.", "Some polarisation reaches 1 per μm at 3.93 eV, and at 4.15 eV all of them do, a spread of 0.22 eV. The first polarisation lies nearly perpendicular to the ab plane and the last along b, 90° apart.", "Up to 11 eV, the mean ε₂, smoothed by 0.1 eV, has peaks of 8.1 at 5.0 eV and 5.6 at 7.3 eV.", "Sunlight (AM1.5G) offers 1.1 mA/cm² above the band gap of 3.20 eV, of which a film 500 nm thick on a mirror, with no reflection at its front, absorbs 0.0 by direct transitions. With only the radiative loss of a perfect absorber with that gap, a film's efficiency would be 0.1%. With so indirect a gap a real film also absorbs with a phonon's help, as silicon does, and could be far more efficient."]}, "run_times": {"this_property": ["HSE06 single point with band energies (10 atoms, 50 k-points, bands at 4 k-points): 28 s on 16 vCPUs (Intel Xeon).", "r²SCAN+rVV10 single point with independent-particle optics (10 atoms, 72 k-points, 105 bands, k·p interpolation between the k-points): 79 s on 4 vCPUs (Intel Xeon).", "r²SCAN+rVV10 single point with independent-particle optics (10 atoms, 72 k-points, 1 k-point for the optics, 21 empty bands): 16 s on 4 vCPUs (AMD EPYC).", "Together these used 14 vCPU-minutes."]}}